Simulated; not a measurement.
{"title": "Surface group's replacement, on hydroxylated anatase TiO₂(001), with 4.7 terminal OH per nm²: MeOH replaces a surface OH with OMe, releasing H₂O", "sort": "surface group's replacement", "process": "Steps of this sort occur in a surface's treatment before or during atomic layer deposition. These molecules and this surface are one of many combinations that were calculated for comparison, and need not be a working process.", "equation": "OH* + MeOH → OMe* + H₂O", "notation": "A star marks what is bound to the surface.", "surface": "hydroxylated anatase TiO₂(001), with 4.7 terminal OH per nm²", "molecules": ["MeOH, methanol", "H₂O, water"], "series": [{"series": "on several surfaces: MeOH replaces a surface OH with OMe, releasing H₂O", "what_changes": "the surface", "here": "hydroxylated anatase TiO₂(001), with 4.7 terminal OH per nm²"}, {"series": "on hydroxylated anatase TiO₂(001), with 4.7 terminal OH per nm²: HY replaces a surface OH with Y, releasing H₂O", "what_changes": "the molecule HY", "here": "MeOH"}], "method": {"slab": "The slab was cut from the bulk crystal, with 4 trilayers, of which the lowest 2 are held. Split water has opened every third row of its Ti–O–Ti bridges, at places that were sought with the learned potential PET-MAD and ranked in r²SCAN+rVV10. Its back has the same ending, which is held too. The cell has r²SCAN+rVV10's own lattice constants. The spacing of the opened rows is this cell's, and the slab leaves out the real clean face's reconstruction. One OH in six gives no hydrogen bond. For this record DFT relaxed all but the 63 held atoms of the slab's 126 (Ti₃₆H₁₂O₇₈), in a periodic cell of 11.33 by 11.33 Å at 90° (1.28 nm²) that is 27.5 Å high.", "dft": "Plane-wave PAW DFT in our DFT code, with a cutoff of 540 eV (around which the plane waves fade out), a 2×2 mesh of k-points shifted from Γ by 0.5 and 0.5 of a step, Gaussian smearing of 0.01 eV and a dipole correction. Each gas is one molecule in a box, at the same cutoff. Structures were converged on r²SCAN+rVV10's own forces, to 0.03 eV/Å unless a doubt says otherwise, by our optimiser, in which a learned potential only chooses the next point. Each energy is then a single point with a search for lower electronic states, magnetic ones included. The values in HSE06-D3(BJ), rev-vdW-DF2, RPBE and ωB97M-V are such single points on r²SCAN+rVV10's structures, and not those methods' own minima or saddles. RPBE has no dispersion term, so can put a state that dispersion binds, as it does a large adsorbed molecule, far too high.", "search": "Paths were searched with the potential PET-MAD (PET-MAD-S 1.6, learned from r²SCAN without spin), with D3(BJ) added. From 4 choices of reacting atoms it relaxed 224 poses with the bonds half made, tried to climb from 32 of them to saddles, and drove the bonds from 20 other starts, and found 39 paths, repeats included. The choices were of these sorts: in place of an OH bonded to one Ti, with the molecule's hydrogen going straight to the OH; in place of an OH bonded to one Ti, with the molecule's proton passed on by an OH bonded to one Ti. A second learned potential made 165 further searches for saddles and relaxed 200 poses of the adsorbed gas. 4 of the lowest paths were then tried in DFT. The record gives one that runs downhill from the gas if there is one, and otherwise the lowest, preferring those without side reactions. Each saddle has a negative curvature in DFT, and was followed down on both sides. A lower path, or another reaction altogether, may exist. Any barrier between the gas and the path's start wasn't searched for in DFT.", "zero_point_terms": "They are harmonic, from the vibrations of 13 atoms at and around the reacting bonds, with all the others held. Each is for r²SCAN+rVV10's own states, and needn't suit a method whose value is between others.", "warnings": "The optimiser's points go through the program's interface for dynamics, which can warn of a trajectory's energy whenever the search jumps to an unrelated structure. A real change of electronic state at a given structure shows against its single point, and is then listed as a doubt."}, "known_errors": ["This sort of step hasn't been checked against measurements. Where 17 of our saddles' energies from the gas were set against experiments, mostly for small molecules on silicon and metals, r²SCAN+rVV10 was off by 0.38 eV on average (70% of their mean size), and too low in 16. On the same structures the error was 0.30 eV (55%) in rev-vdW-DF2, 0.28 eV (51%) in RPBE.", "In 97 random steps of this kind, searched with one potential, a second search with twice the tries found a path more than 0.1 eV lower, or one with no barrier, in 16, where barriers averaged 0.9 eV. Three slower ones hadn't ended, and neither search can find a mechanism that wasn't among its routes.", "On our structures, mostly of non-metals, VASP's single points repeated 133 of r²SCAN+rVV10's barriers to 0.008 eV on average (1% of their mean size), and 159 reaction energies to 0.012 eV (1%). A finer k-mesh moved such values by under 0.01 eV on average (under 1%), and by 0.17 eV at most.", "Energies are electronic ones, extrapolated to no smearing, with no zero-point, thermal or entropy terms and no spin–orbit coupling. They hold for this slab and coverage, and the slab's size wasn't varied for this case."], "reacting_bonds": {"site_and_mechanism": "in place of an OH bonded to one Ti, with the molecule's hydrogen going straight to the OH", "bonds_to_form": ["H132–O119", "Ti108–O128"], "bonds_to_break": ["O128–H132"], "bonds_free_to_break_or_stay": ["Ti108–O119"]}, "outcome": "One saddle was found on the path. The path's largest rise is from the adsorbed complex to the products apart.", "values": [{"quantity": "barrier", "definition": "The energy of the saddle less that of the adsorbed complex. The path itself starts 0.18 eV above the latter, and no barrier between those two was calculated.", "eV": {"r²SCAN+rVV10": 0.42, "HSE06-D3(BJ)": 0.63, "rev-vdW-DF2": 0.55, "RPBE": 0.99, "ωB97M-V": 0.45}, "agreement": "The slab's 4 methods with dispersion span 0.21 eV, or 50% of r²SCAN+rVV10's value.", "zero_point_term_to_add_eV": {"r²SCAN+rVV10": -0.1}}, {"quantity": "saddle's energy from the gas", "definition": "The energy of the saddle less that of the reactants apart. It's negative where the saddle lies below the gas's level.", "eV": {"r²SCAN+rVV10": -0.41, "HSE06-D3(BJ)": -0.19, "rev-vdW-DF2": -0.24, "RPBE": 0.64, "ωB97M-V": -0.27}, "agreement": "The slab's 4 methods with dispersion agree on the sign, and span 0.22 eV, or 54% of r²SCAN+rVV10's value. RPBE, without dispersion, has the opposite sign to r²SCAN+rVV10.", "zero_point_term_to_add_eV": {"r²SCAN+rVV10": -0.03}}, {"quantity": "reverse barrier", "definition": "The energy of the saddle less that of the path's end.", "eV": {"r²SCAN+rVV10": 0.21, "HSE06-D3(BJ)": 0.24, "rev-vdW-DF2": 0.19, "RPBE": 0.23, "ωB97M-V": 0.29}, "agreement": "The slab's 4 methods with dispersion span 0.10 eV, or 48% of r²SCAN+rVV10's value.", "zero_point_term_to_add_eV": {"r²SCAN+rVV10": -0.11}}, {"quantity": "largest rise", "definition": "Each method's own largest rise from one state to a later one, between the reactants and the products, among the states that it calculated. In r²SCAN+rVV10 it's from the adsorbed complex to the products apart.", "eV": {"r²SCAN+rVV10": 0.61, "HSE06-D3(BJ)": 0.63, "rev-vdW-DF2": 0.57, "RPBE": 0.99, "ωB97M-V": 0.53}, "agreement": "The slab's 4 methods with dispersion span 0.10 eV, or 16% of r²SCAN+rVV10's value.", "zero_point_term_to_add_eV": {"r²SCAN+rVV10": -0.11}}, {"quantity": "adsorption energy", "definition": "The energy of the adsorbed complex less that of the reactants apart. It's negative where the gas binds, before it reacts. Only places near the reacting sites were searched.", "eV": {"r²SCAN+rVV10": -0.82, "HSE06-D3(BJ)": -0.81, "rev-vdW-DF2": -0.79, "RPBE": -0.35, "ωB97M-V": -0.72}, "agreement": "The slab's 4 methods with dispersion agree on the sign, and span 0.10 eV, or 12% of r²SCAN+rVV10's value. RPBE, without dispersion, has the same sign as r²SCAN+rVV10.", "zero_point_term_to_add_eV": {"r²SCAN+rVV10": 0.07}}, {"quantity": "reaction energy", "definition": "The energy of the products apart less that of the reactants apart. It's negative where the step releases energy. The surface after was relaxed from this path's end, and may not be in its lowest form.", "eV": {"r²SCAN+rVV10": -0.21, "HSE06-D3(BJ)": -0.2, "rev-vdW-DF2": -0.22, "RPBE": -0.04, "ωB97M-V": -0.19}, "agreement": "The slab's 4 methods with dispersion agree on the sign, and span 0.03 eV, or 14% of r²SCAN+rVV10's value. RPBE, without dispersion, has the same sign as r²SCAN+rVV10.", "zero_point_term_to_add_eV": {"r²SCAN+rVV10": -0.04}}, {"quantity": "reaction energy before anything leaves", "definition": "The energy of the path's end less that of the reactants apart.", "eV": {"r²SCAN+rVV10": -0.62, "HSE06-D3(BJ)": -0.42, "rev-vdW-DF2": -0.43, "RPBE": 0.41, "ωB97M-V": -0.56}, "agreement": "The slab's 4 methods with dispersion agree on the sign, and span 0.20 eV, or 32% of r²SCAN+rVV10's value. RPBE, without dispersion, has the opposite sign to r²SCAN+rVV10.", "zero_point_term_to_add_eV": {"r²SCAN+rVV10": 0.08}}, {"quantity": "desorption energy of what leaves", "definition": "The energy of the products apart less that of the path's end. It includes the surface's relaxation afterwards, and no barrier to it was searched for.", "eV": {"r²SCAN+rVV10": 0.41, "HSE06-D3(BJ)": 0.22, "rev-vdW-DF2": 0.21, "RPBE": -0.45, "ωB97M-V": 0.37}, "agreement": "The slab's 4 methods with dispersion agree on the sign, and span 0.20 eV, or 49% of r²SCAN+rVV10's value. RPBE, without dispersion, has the opposite sign to r²SCAN+rVV10.", "zero_point_term_to_add_eV": {"r²SCAN+rVV10": -0.12}}], "rate_constants": {"about": "log₁₀ of rates in s⁻¹ over one saddle at one site, by harmonic transition-state theory. Each takes its method's energies, and r²SCAN+rVV10's quantum vibrations of the atoms that the zero-point terms cover, with those under 50 cm⁻¹ raised to that. The spread is that of the methods with dispersion. It isn't the whole error, since tunnelling, other paths, anharmonic motion and the other atoms' entropy are left out. None is given where a barrier is too low for the theory, or from a molecule that the method binds by under 3kT. They haven't been checked against measurements, and aren't rates of growth or etching.", "tables": [{"of": "From the gas over the saddle. It's for a free site and an ideal gas at 1 Torr, and holds while adsorbed molecules mostly desorb again. None is given where they would mostly fill the site. The products lie above this saddle, so the whole step can be far slower.", "rates": [{"celsius": 100, "log10_per_second": {"r²SCAN+rVV10": null, "HSE06-D3(BJ)": 4.0, "rev-vdW-DF2": 4.7, "RPBE": -7.2, "ωB97M-V": null}}, {"celsius": 200, "log10_per_second": {"r²SCAN+rVV10": null, "HSE06-D3(BJ)": 3.4, "rev-vdW-DF2": 4.0, "RPBE": -5.3, "ωB97M-V": 4.3}}, {"celsius": 300, "log10_per_second": {"r²SCAN+rVV10": null, "HSE06-D3(BJ)": 3.1, "rev-vdW-DF2": 3.6, "RPBE": -4.1, "ωB97M-V": 3.8}}, {"celsius": 400, "log10_per_second": {"r²SCAN+rVV10": 4.6, "HSE06-D3(BJ)": 2.9, "rev-vdW-DF2": 3.3, "RPBE": -3.3, "ωB97M-V": 3.5}, "spread_in_decades": 1.7}]}, {"of": "From the adsorbed complex over the saddle. The molecule can desorb instead, so this doesn't rank gases by how readily they react. The products lie above this saddle, so the whole step can be far slower.", "rates": [{"celsius": 100, "log10_per_second": {"r²SCAN+rVV10": 8.3, "HSE06-D3(BJ)": 5.5, "rev-vdW-DF2": 6.5, "RPBE": 0.5, "ωB97M-V": 7.9}, "spread_in_decades": 2.8}, {"celsius": 200, "log10_per_second": {"r²SCAN+rVV10": 9.3, "HSE06-D3(BJ)": 7.0, "rev-vdW-DF2": 7.8, "RPBE": 3.1, "ωB97M-V": 9.0}, "spread_in_decades": 2.3}, {"celsius": 300, "log10_per_second": {"r²SCAN+rVV10": 9.9, "HSE06-D3(BJ)": 8.1, "rev-vdW-DF2": 8.7, "RPBE": 4.8, "ωB97M-V": 9.6}, "spread_in_decades": 1.8}, {"celsius": 400, "log10_per_second": {"r²SCAN+rVV10": 10.4, "HSE06-D3(BJ)": 8.8, "rev-vdW-DF2": 9.4, "RPBE": 6.1, "ωB97M-V": 10.1}, "spread_in_decades": 1.6}]}, {"of": "Backwards from the path's end over the saddle. The molecule can desorb instead, so this doesn't rank gases by how readily they react.", "rates": [{"celsius": 100, "log10_per_second": {"r²SCAN+rVV10": 11.2, "HSE06-D3(BJ)": 10.8, "rev-vdW-DF2": null, "RPBE": null, "ωB97M-V": 10.1}}, {"celsius": 200, "log10_per_second": {"r²SCAN+rVV10": 11.6, "HSE06-D3(BJ)": null, "rev-vdW-DF2": null, "RPBE": null, "ωB97M-V": 10.7}}, {"celsius": 300, "log10_per_second": {"r²SCAN+rVV10": 11.8, "HSE06-D3(BJ)": null, "rev-vdW-DF2": null, "RPBE": null, "ωB97M-V": 11.0}}, {"celsius": 400, "log10_per_second": {"r²SCAN+rVV10": 11.9, "HSE06-D3(BJ)": null, "rev-vdW-DF2": null, "RPBE": null, "ωB97M-V": 11.3}}]}]}, "notes": ["A separate search over sites and conformers found no product of this equation alone that lies more than 0.05 eV below this path's."], "states": {"about": "All of these are r²SCAN+rVV10's, unless a key names another method. An atom's number is its place in the cell, and a bonded neighbour is any atom within about 1.3 times the sum of the covalent radii, which at a saddle can be a mere contact. Energies count from the surface before the step, with any arriving gas far away. An imaginary wavenumber is from DFT's curvature along a direction that the optimiser's model gave, so its size is a lower limit. Stiff vibrations are the harmonic ones above 1300 cm⁻¹, of the atoms around the reacting bonds alone. A slab's gap and edges are those of the whole thin slab at its k-points, surface states and underside included, so they aren't the material's own. Those points omit Γ, so they can overstate even the slab's gap, and serve only to compare states. Where a molecule has no bound empty level, its LUMO is a state of its box. The dipole is the whole cell's, and is positive where its positive end is on top.", "in_order": [{"state": "the surface before the step", "is": "a minimum", "lengths_Å": {"Ti108–O119": 1.75}, "stiff_vibrations_per_cm": [3099], "bonded_neighbours_Å": {"Ti108": "O119 1.75, O112 1.81, O96 1.97, O97 1.99, O90 2.03", "O119": "H122 0.99, Ti108 1.75"}, "bader_charges_e": {"Ti108": 2.31, "O119": -1.13}, "gap_eV": {"r²SCAN+rVV10": 3.1, "HSE06-D3(BJ)": 4.25}, "band_edges_from_the_vacuum_eV": {"r²SCAN+rVV10": {"highest_filled": -8.0, "lowest_empty": -4.9}, "HSE06-D3(BJ)": {"highest_filled": -8.79, "lowest_empty": -4.54}}, "dipole_e_Å": 0.01}, {"state": "the arriving gas", "is": "a molecule of CH₄O", "lengths_Å": {"O128–H132": 0.96}, "stiff_vibrations_per_cm": [1376, 1474, 1495, 1508, 2990, 3036, 3114, 3831], "bonded_neighbours_Å": {"O128": "H132 0.96, C127 1.42", "H132": "O128 0.96"}, "bader_charges_e": {"O128": -1.11, "H132": 0.56}, "homo_lumo_gap_eV": {"r²SCAN+rVV10": 6.43, "HSE06-D3(BJ)": 7.07}}, {"state": "the adsorbed complex", "is": "a minimum off the path, the lowest that was found with the gas whole, which may lie at another site", "energy_eV": -0.82, "lengths_Å": {"O128–H132": 0.98, "O128–H125": 1.51, "H132–O117": 1.75}, "bonded_neighbours_Å": {"O117": "H120 1.00, Ti107 1.79", "H125": "O118 1.03", "O128": "H132 0.98, C127 1.43", "H132": "O128 0.98"}, "bader_charges_e": {"O117": -1.18, "H125": 0.65, "O128": -1.17, "H132": 0.63, "sum over the atoms from the gas": 0.05}, "gap_eV": {"r²SCAN+rVV10": 2.64, "HSE06-D3(BJ)": 3.87}, "dipole_e_Å": 0.06}, {"state": "the path's start", "is": "a minimum", "energy_eV": -0.65, "lengths_Å": {"H132–O119": 2.13, "Ti108–O128": 2.1, "O128–H132": 0.98, "Ti108–O119": 2.1}, "other_bonds_since_the_reactants": "Ti104–O119 formed"}, {"state": "the saddle", "is": "a saddle", "energy_eV": -0.41, "lengths_Å": {"H132–O119": 1.25, "Ti108–O128": 1.95, "O128–H132": 1.16, "Ti108–O119": 2.46}, "angles_deg": {"O128–H132–O119": 145, "Ti108–O119–H132": 65, "H132–O128–Ti108": 88, "O119–Ti108–O128": 62}, "imaginary_wavenumber_per_cm": 715, "bonded_neighbours_Å": {"Ti108": "O112 1.76, O96 1.94, O128 1.95, O97 1.98, O90 1.98, O119 2.46", "O119": "H122 0.97, H132 1.25, Ti104 2.09, Ti108 2.46", "O128": "H132 1.16, C127 1.42, Ti108 1.95", "H132": "O128 1.16, O119 1.25"}, "bader_charges_e": {"Ti108": 2.33, "O119": -1.24, "O128": -1.19, "H132": 0.65}, "gap_eV": {"r²SCAN+rVV10": 3.04, "HSE06-D3(BJ)": 4.19}, "dipole_e_Å": 0.27, "other_bonds_since_the_reactants": "Ti104–O119 formed"}, {"state": "the path's end", "is": "a minimum", "energy_eV": -0.62, "lengths_Å": {"H132–O119": 0.99, "Ti108–O128": 1.82, "O128–H132": 1.84, "Ti108–O119": 2.37}, "bonded_neighbours_Å": {"Ti108": "O112 1.78, O128 1.82, O96 1.95, O97 2.01, O90 2.09, O119 2.37", "O119": "H122 0.97, H132 0.99, Ti104 2.26, Ti108 2.37", "O128": "C127 1.41, Ti108 1.82", "H132": "O119 0.99"}, "bader_charges_e": {"Ti108": 2.32, "O119": -1.24, "O128": -1.13, "H132": 0.66}, "gap_eV": {"r²SCAN+rVV10": 2.9, "HSE06-D3(BJ)": 4.04}, "dipole_e_Å": 0.27, "other_bonds_since_the_reactants": "Ti104–O119 formed"}, {"state": "the surface after the step", "is": "a minimum", "lengths_Å": {"Ti108–O128": 1.83}, "stiff_vibrations_per_cm": [1469, 1485, 1493, 3010, 3090, 3102], "bonded_neighbours_Å": {"Ti108": "O112 1.77, O128 1.83, O96 1.96, O97 1.96, O90 2.02", "O128": "C127 1.43, Ti108 1.83"}, "bader_charges_e": {"Ti108": 2.31, "O128": -1.13}, "gap_eV": {"r²SCAN+rVV10": 2.98, "HSE06-D3(BJ)": 4.13}, "band_edges_from_the_vacuum_eV": {"r²SCAN+rVV10": {"highest_filled": -7.75, "lowest_empty": -4.77}, "HSE06-D3(BJ)": {"highest_filled": -8.55, "lowest_empty": -4.42}}, "dipole_e_Å": 0.1}, {"state": "the leaving gas", "is": "a molecule of H₂O", "lengths_Å": {"H132–O119": 0.96}, "stiff_vibrations_per_cm": [1641, 3811, 3915], "bonded_neighbours_Å": {"O119": "H132 0.96, H122 0.96", "H132": "O119 0.96"}, "bader_charges_e": {"O119": -1.13, "H132": 0.57}, "homo_lumo_gap_eV": {"r²SCAN+rVV10": 7.22, "HSE06-D3(BJ)": 7.97}}]}, "structures": {"about": "Positions in Å of the reacting groups and the atoms that hold them, with the vacuum along +z. The slab is periodic in its plane, so two bonded atoms may be printed a cell apart. The minima and saddles are r²SCAN+rVV10's.", "the path's start": "O90 7.54 5.75 13.52; O96 9.45 5.66 15.10; O97 5.61 5.71 15.13; Ti104 7.61 1.57 15.60; Ti108 7.57 5.82 15.46; O112 7.54 7.59 15.95; O119 7.32 3.74 15.51; H122 6.35 3.70 15.46; C127 8.56 5.88 18.52; O128 7.81 5.24 17.47; H129 8.18 5.55 19.48; H130 9.62 5.65 18.42; H131 8.40 6.95 18.40; H132 7.87 4.26 17.51", "the saddle": "O90 7.53 5.73 13.55; O96 9.43 5.73 15.12; O97 5.63 5.73 15.14; Ti104 7.63 1.52 15.61; Ti108 7.55 6.01 15.51; O112 7.55 7.70 16.01; O119 7.25 3.57 15.68; H122 6.30 3.63 15.57; C127 8.40 5.41 18.44; O128 7.60 5.19 17.28; H129 7.96 4.85 19.27; H130 9.42 5.09 18.27; H131 8.39 6.48 18.67; H132 7.49 4.16 16.76", "the path's end": "O90 7.53 5.69 13.53; O96 9.43 5.78 15.10; O97 5.63 5.72 15.15; Ti104 7.60 1.43 15.57; Ti108 7.57 6.01 15.60; O112 7.53 7.74 16.03; O119 7.27 3.66 15.64; H122 6.31 3.71 15.53; C127 8.19 6.03 18.51; O128 7.71 5.43 17.33; H129 7.74 5.53 19.37; H130 9.27 5.93 18.56; H131 7.92 7.10 18.52; H132 7.42 3.76 16.61"}, "run_times": ["search for the step's paths with the learned potential PET-MAD and D3(BJ) (132 atoms): 9,123 s on 16 vCPUs (AMD EPYC).", "first guesses at the step's saddles with the learned potential PET-MAD and D3(BJ) (132 atoms): 604 s on 16 vCPUs (AMD EPYC).", "searches for saddles and their ends with a learned potential, and not DFT, 3 runs (132 atoms): 23 to 529 s each on one shared H100.", "turning groups about their bonds, with no energies: 3 s on 4 vCPUs (AMD EPYC).", "relaxations with a learned potential, and not DFT, 2 runs (129 to 132 atoms): 37 to 41 s each on one shared H100.", "checks of the proposed structures with the learned potential PET-MAD and D3(BJ), 2 runs (132 atoms): 141 to 690 s each on 8 vCPUs (AMD EPYC).", "r²SCAN+rVV10 relaxation in our DFT code, with the learned potential PET-MAD choosing the steps, 11 runs (126 to 132 atoms): 74 to 681 s each on 16 vCPUs (AMD EPYC, Intel Xeon).", "r²SCAN+rVV10 single point in our DFT code, with a search for lower electronic states, 14 runs (126 to 132 atoms): 214 to 875 s each on 16 vCPUs (AMD EPYC, AMD EPYC 9755, Intel Xeon).", "r²SCAN+rVV10 relaxation of a molecule in our DFT code, with the learned potential PET-MAD choosing the steps, 2 runs (3 to 6 atoms): 16 to 17 s each on 8 vCPUs (AMD EPYC).", "r²SCAN+rVV10 single point of a molecule in our DFT code, with a search for lower electronic states, 2 runs (3 to 6 atoms): 17 to 18 s each on 8 vCPUs (AMD EPYC).", "r²SCAN+rVV10 search for saddles and their ends in our DFT code, with the learned potential PET-MAD choosing the steps (132 atoms): 2,767 s on 16 vCPUs (AMD EPYC).", "search for the lowest product with the learned potential PET-MAD and D3(BJ) (132 atoms): 668 s on 16 vCPUs (AMD EPYC).", "rev-vdW-DF2 single point of a molecule in our DFT code, with a search for lower electronic states, 2 runs (3 to 6 atoms): 10 to 13 s each on 8 vCPUs (AMD EPYC).", "RPBE single point of a molecule in our DFT code, with a search for lower electronic states, 2 runs (3 to 6 atoms): 7 to 18 s each on 8 vCPUs (AMD EPYC, Intel Xeon).", "HSE06-D3(BJ) single point of a molecule in our DFT code, with a search for lower electronic states, 2 runs (3 to 6 atoms): 14 to 42 s each on 8 vCPUs (AMD EPYC, Intel Xeon).", "ωB97M-V single point of a molecule in our DFT code, with a search for lower electronic states, 2 runs (3 to 6 atoms): 102 to 165 s each on 8 vCPUs (Intel Xeon).", "rev-vdW-DF2 single point in our DFT code, with a search for lower electronic states (126 atoms): 97 s on 16 vCPUs (AMD EPYC).", "RPBE single point in our DFT code, with a search for lower electronic states (126 atoms): 88 s on 16 vCPUs (AMD EPYC).", "HSE06-D3(BJ) single point in our DFT code, with a search for lower electronic states (126 atoms): 38 s on one H200.", "ωB97M-V single point in our DFT code, with a search for lower electronic states (126 atoms): 80 s on one H200.", "rev-vdW-DF2 single points on 4 structures in our DFT code, with a search for lower electronic states (132 atoms): 1,667 s on 16 vCPUs (Intel Xeon).", "RPBE single points on 4 structures in our DFT code, with a search for lower electronic states (132 atoms): 1,331 s on 16 vCPUs (Intel Xeon).", "HSE06-D3(BJ) single points on 4 structures in our DFT code, with a search for lower electronic states (132 atoms): 144 s on one H100.", "ωB97M-V single points on 4 structures in our DFT code, with a search for lower electronic states (132 atoms): 373 s on one H100.", "r²SCAN+rVV10 force constants by finite differences in our DFT code, 5 runs (126 to 132 atoms): 685 to 4,381 s each on 16 vCPUs (AMD EPYC, Intel Xeon).", "r²SCAN+rVV10 force constants by finite differences in our DFT code, 2 runs (3 to 6 atoms): 66 to 112 s each on 8 vCPUs (AMD EPYC, Intel Xeon)."]}